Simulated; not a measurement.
{"formula": "Y2Fe2B2C", "space_group": "C2/m", "property": "surface energy and work function", "of": {"face": "(0 0 1)", "termination": "Y, with B at 0.42 Å beneath it as cut"}, "method": {"name": "r²SCAN on a slab", "program": "dft", "known_error": "In our r²SCAN tests on four faces of Fe and Ni, work functions were 0.25 to 1.0 eV too low, and Fe's mean surface energy matched measurement; other magnets' are untested."}, "notes": ["The slab was started in the crystal's magnetic order, and no other was tried at the face.", "The surface stress is rough: in our test on one face of a metal, it went from 0.8 to 1.9 N/m with the mesh and the thickness.", "The moments are sizes, for each element's outermost atoms, however deep those lie. Each is within a sphere whose radius is about 0.4 of its atom's shortest bond, so a change in that bond at the face changes the value by that alone.", "The slab is bare and stoichiometric. A learned potential (PET-OMat) chose its cut and starting positions, from which r²SCAN relaxed it. A reconstruction may have been missed, and no other thickness was tried.", "The remaining notes are on the crystal's structure and ground state.", "r²SCAN puts the magnetic metals Cr, Fe and Co too low in energy beside many of their compounds, so one that has been made can seem unstable, most of all where that element is among its competing phases."], "caution": "The crystal's structure or ground state is in some doubt; see the notes after the results.", "values": {"surface_energy_J_per_m2": 1.42, "work_function_eV": 2.23, "tensile_surface_stress_averaged_over_directions_N_per_m": 0.7, "outer_atoms_move_out_from_slab_middle_A": {"Y": -0.08}, "moment_within_spheres_of_topmost_atoms_μB": {"Fe": 0.95}, "their_moment_within_spheres_in_the_crystal_μB": {"Fe": 0.63}}, "structure": {"cell": {"a": 10.178, "b": 3.564, "c": 6.401, "beta": 126.37}, "sites": [["Y", "4i", 0.4385, 0, 0.6866], ["Fe", "4i", 0.2029, 0, 0.0931], ["B", "4i", 0.1962, 0, 0.7683], ["C", "2a", 0, 0, 0]], "relaxed_in": "r²SCAN", "starting_structure": "a calculated one, made by putting other elements into a structure from the Materials Project or the Crystallography Open Database and relaxing it with the learned potential PET-OMat", "slab": {"atoms": 28, "thickness_A": 10.3, "surface_cell": {"a": 3.56, "b": 10.18, "gamma": 90.0}}}, "ground_state": {"method": "r²SCAN", "program": "dft", "energy_above_hull_meV_per_atom": 45, "magnetic_order": "antiferromagnetic"}, "notes_on_the_results": {"notes": ["The cut breaks 22.1 Y–B (2.97 Å), 16.5 Y–Y (3.29 to 3.57 Å) and 11.0 Y–Fe (3.06 Å) bonds per nm², for the two new faces together.", "The remaining notes are on the crystal's structure and ground state.", "DFT often gives a metal weak moments that the real one lacks, so this one's may not be real."]}, "run_times": {"this_property": ["The learned potential PET-OMat, first guess at the structure, which DFT may not use (14 atoms): 7 s on 4 vCPUs (AMD EPYC).", "The learned potential PET-OMat, screening and relaxations of candidate slabs, 3 runs (at most 96 atoms): from 34 s (1 face) to 4.8 min (14 faces) on 16 vCPUs, summing to 6.5 min.", "r²SCAN relaxation in a fixed cell, 3 runs (spin-polarised, cell with vacuum): from 64 s (28 atoms, 121 k-points, 5 steps) to 8.3 min (42 atoms, 33 k-points, 6 steps) on 16 vCPUs, summing to 12 min.", "r²SCAN single point, 6 runs (spin-polarised): from 56 s (14 atoms, 1,792 k-points) to 7.5 min (42 atoms, 80 k-points, cell with vacuum) on 16 vCPUs, summing to 18 min.", "Together these used 9.6 vCPU-hours.", "These runs were for 3 cuts of its faces together."]}}